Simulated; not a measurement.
{"formula": "TlSbCl6", "space_group": "C2/c", "property": "refractive index and optical absorption", "method": {"name": "r²SCAN+rVV10 by independent particles, moved to HSE06's gap, without excitons, local fields, phonons or spin–orbit coupling", "program": "dft", "known_error": "In our tests on 54 crystals with direct gaps over 1.2 eV, it missed the refractive index measured below the gap by 3% on average, while Abbe numbers were about a quarter too high, and absorption near the edge was often only half the measured."}, "notes": ["If p, d or f levels of Tl and Sb form a band edge, spin–orbit coupling mixes them, which can brighten a weak or forbidden transition, though not one that parity forbids.", "The onsets share the error of HSE06's gap. In our tests on 31 oxides and halides of Zn, Cd, Ga, In, Ge, Sn or Sb, HSE06's gap was nearly always narrower than the measured one, by 0.55 eV on average.", "In our tests on five halides of Tl or Pb, HSE06's gap with the coupling was 0.4 to 1.0 eV narrower than the measured one.", "The remaining notes are on the crystal's structure and ground state.", "Without spin–orbit coupling, the gap in r²SCAN+rVV10 of a halide of Tl or Pb is typically about 10% too narrow."], "caution": "The crystal's structure or ground state is in some doubt; see the notes after the results.", "values": {"refractive_index_at_long_wavelengths": 1.96, "electronic_permittivity": 3.86, "refractive_index_at_589_nm": 2.02, "refractive_index_at_589_nm_by_polarisation": {"along b": 2.01, "at 39° from c": 2.03, "at 28° from a": 2.03}, "birefringence_at_long_wavelengths": 0.018, "birefringence_at_589_nm": 0.023, "abbe_number": 20, "onset_of_direct_absorption_at_1_per_μm_eV": 3.51, "onset_above_band_gap_eV": 0.1, "onset_of_direct_absorption_at_10_per_μm_eV": 3.73, "direct_absorption_at_589_nm_per_μm": 0, "efficiency_of_an_ideal_solar_cell_0.5_μm_thick_by_direct_absorption_percent": 1.2}, "structure": {"cell": {"a": 11.847, "b": 6.16, "c": 11.852, "beta": 101.05}, "sites": [["Tl", "4e", 0, 0.4179, 0.25], ["Sb", "4c", 0.25, 0.25, 0], ["Cl", "8f", 0.0757, 0.1033, 0.8896], ["Cl", "8f", 0.1458, 0.433, 0.5345], ["Cl", "8f", 0.2092, 0.0868, 0.1705]], "relaxed_in": "r²SCAN+rVV10", "starting_structure": "a calculated one from the Alexandria database"}, "ground_state": {"method": "r²SCAN+rVV10", "program": "dft", "energy_above_hull_meV_per_atom": 0, "magnetic_order": "none"}, "notes_on_the_results": {"notes": ["Every transition is moved up by 0.89 eV, which makes the least direct gap 3.48 eV, as in HSE06. The band gap in HSE06 is 3.41 eV, and without phonons nothing is absorbed between the two.", "The transition across r²SCAN+rVV10's least direct gap, at Γ, is forbidden or nearly so: its Kane energy 2|p|²/m is under 0.01 eV. No transition at that point up to 3.0 eV higher has a mean Kane energy of 1 eV.", "The polarisations' onsets lie close together: their spread, from where one reaches 1 per μm to where all do, is 0.04 eV.", "Up to 10 eV, the mean ε₂, smoothed by 0.1 eV, has peaks of 2.0 at 4.2 eV and 10 at 7.5 eV.", "The remaining notes are on the crystal's structure and ground state.", "The crystal's relaxation moved far from the starting structure."]}, "run_times": {"this_property": ["HSE06 single point with band energies (16 atoms, 24 k-points, bands at 6 k-points): 33 s on 16 vCPUs (Intel Xeon).", "r²SCAN+rVV10 single point with independent-particle optics (16 atoms, 50 k-points, 147 bands, k·p interpolation between the k-points): 1.7 min on 4 vCPUs (Intel Xeon).", "r²SCAN+rVV10 single point with independent-particle optics (16 atoms, 50 k-points, 1 k-point for the optics, 34 empty bands): 13 s on 16 vCPUs (AMD EPYC).", "Together these used 19 vCPU-minutes."]}}